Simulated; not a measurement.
{"formula": "MgSnVCl6", "space_group": "P-31c", "property": "Mössbauer parameters", "of": {"nucleus": "119Sn"}, "method": {"name": "r²SCAN", "program": "dft", "known_error": "In our tests its isomer shifts missed 27 measured ones by 0.12 mm/s on average, and its splittings were typically a quarter off, and too large for tin(II)."}, "notes": ["The parameters are for atoms at rest. Velocities are for the γ ray of 23.87 keV. They are calculated without the U, on the structure and in the magnetic order that r²SCAN+U gave. The splitting has the sign of eQVzz, for the excited level's tabulated quadrupole moment Q of −132 mb (Stone, IAEA, INDC(NDS)-0833, 2021).", "The hyperfine field rests on the calculated magnetic order, leaves out its orbital and dipolar parts, and isn't given as a value. At Sb in Pd₂MnSb it was 15% too large (Phys. Rev. C 13, OSTI 7362589).", "The isomer shift is against CaSnO₃ or SnO₂, from the density at the nucleus by a straight line that is fitted to the measured shifts of 27 sites. How well it ranks similar crystals hasn't been tested.", "Spin–orbit coupling is left out, which can move the gradients at and beside Sn. In our tests it moved some heavy elements' by next to nothing, and Bi's in Bi₂Se₃ by over half.", "The gradients are those of the magnetic state, whose order, uneven filling of the orbitals or slight distortion can give a site a gradient or an asymmetry that the structure's symmetry forbids.", "The remaining notes are on the crystal's structure and ground state.", "In our tests on five chlorides and bromides, the gap in r²SCAN with a U was up to 1.5 eV too narrow.", "With spin–orbit coupling a gap in r²SCAN+U is usually too narrow, so it needn't be nearer the real one than the gap without.", "r²SCAN+U can choose the wrong magnetic order, or give one to a crystal that really has none."], "structure": {"cell": {"a": 6.456, "c": 12.286}, "sites": [["Mg", "2c", "1/3", "2/3", 0.25], ["Sn", "2b", 0, 0, 0], ["V", "2d", "2/3", "1/3", 0.25], ["Cl", "12i", 0.0007, 0.3616, 0.6353]], "relaxed_in": "r²SCAN+U (U = 1 eV on V)", "starting_structure": "a calculated one from the Alexandria database"}, "values": {"sites": {"Sn": {"isomer_shift_mm_per_s": 4.41, "quadrupole_splitting_mm_per_s": 0.13, "Vzz_1e21_V_per_m2": -1.55, "asymmetry": 0, "Vzz_axis": "along c", "contact_hyperfine_field_T": null}}}, "ground_state": {"method": "r²SCAN+U", "program": "dft", "energy_above_hull_meV_per_atom": 32, "magnetic_order": "antiferromagnetic"}, "notes_on_the_results": {"notes": ["At Sn the calculation gives a contact hyperfine field of zero.", "By Löwdin's projections, Sn's valence shell holds 1.97 s and 1.23 p electrons, of which the p orbital along the axis of Vzz holds 0.43 electrons, and the two across it 0.40 each on average. These counts move charge from anions to cations, so they compare only between sites with like neighbours, and to about 0.03 electron. In our tests an imbalance of under 0.2 electron followed the gradient poorly. In a few test crystals an s electron was worth about +3.6 mm/s of shift, and a p electron −0.4."]}, "run_times": {"this_property": ["r²SCAN single point (18 atoms, 32 k-points, spin-polarised): 31 s on 4 vCPUs (Intel Xeon).", "r²SCAN single point (18 atoms, 108 k-points, spin-polarised): 20 s on 16 vCPUs (Intel Xeon).", "r²SCAN single point with electric field gradients (18 atoms, 108 k-points, spin-polarised): 28 s on 16 vCPUs (Intel Xeon).", "r²SCAN single point (18 atoms, 108 k-points, spin-polarised): 39 s on 16 vCPUs (Intel Xeon).", "Together these used 25 vCPU-minutes."]}}